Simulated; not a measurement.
{"formula": "Ba2TeO5", "space_group": "C2", "property": "piezoelectric response", "method": {"name": "r²SCAN, from the Berry phases and stresses of strained cells, the Born charges and the vibrations at Γ, at 0 K", "program": "dft", "known_error": "In our tests of r²SCAN on three crystals like wurtzite, d₃₃ was 2 to 20% from the measured one, and a soft crystal's coefficients, or those whose electrons' and atoms' parts largely cancel, can be much further off."}, "notes": ["The coefficients are the independent ones of one domain, in Voigt's notation, with x along a and y in the plane of a and b. e is for a held strain, and d for a free crystal. Both change sign in the inverted crystal.", "The values leave out spin–orbit coupling.", "The remaining notes are on the crystal's structure and ground state.", "The gap in r²SCAN is typically 20 to 30% too narrow, by our tests."], "caution": "Some of these results are doubtful; see the notes after them.", "structure": {"cell": {"a": 11.067, "b": 5.206, "c": 6.698, "beta": 122.28}, "sites": [["Ba", "4c", 0.2209, 0, 0.7391], ["Te", "2a", 0, 0.9785, 0], ["O", "2a", 0, 0.6226, 0], ["O", "4c", 0.0337, 0.1015, 0.2889], ["O", "4c", 0.202, 0.0001, 0.1255]], "relaxed_in": "r²SCAN", "starting_structure": "a calculated one from the Alexandria database"}, "values": {"largest_longitudinal_e_C_per_m2": 0.42, "largest_longitudinal_d_pC_per_N": null, "largest_shear_d_pC_per_N": null, "size_of_hydrostatic_d_pC_per_N": 11.1, "largest_longitudinal_g_mV_m_per_N": 400, "largest_thickness_coupling_k2_percent": 3.9, "largest_shear_thickness_coupling_k2_percent": 13.1, "largest_clamped_film_e31f_C_per_m2": 0.65, "largest_harvesting_figure_GPa": 6.3, "e_C_per_m2": {"e14": 0.03, "e16": 0.27, "e21": 0.54, "e22": -0.06, "e23": 0.46, "e25": 0.09, "e34": 0.11, "e36": 0.02}, "d_pC_per_N": null, "elastic_constants_GPa": {"C11": 71.7, "C12": 30.0, "C13": 24.5, "C22": 55.3, "C23": 45.6, "C33": 54.0, "C44": 10.9, "C55": 19.2, "C66": 14.0, "C15": 1.8, "C25": 5.3, "C35": 12.7, "C46": -3.5}}, "ground_state": {"method": "r²SCAN", "program": "dft", "energy_above_hull_meV_per_atom": 101, "magnetic_order": "none"}, "notes_on_the_results": {"notes": ["Strain coefficients, for a free crystal, as calculated but too unsure to count: d₁₄ = 9.9, d₁₆ = 22.1, d₂₁ = 10.4, d₂₂ = −36.2, d₂₃ = 36.9, d₂₅ = −10.5, d₃₄ = 10.9 and d₃₆ = 3.9 pC/N.", "The longitudinal e is largest in size along (x, y, z) = (0.79, 0.56, 0.24), at +0.42 C/m². Of that, −0.10 comes from the electrons with the atoms held, and +0.52 from the atoms' shifts, to which the vibration at 143 cm⁻¹ (40% O, 36% Ba and 24% Te, by kinetic energy) gives +0.32.", "A plate's most nearly longitudinal thickness vibration has a coupling k² of up to 3.9%, with the plate's normal along (x, y, z) = (0.74, 0.62, 0.27). Along it, the static permittivity with the cell held is 8.0, and the stiffness against stretching is 64 GPa. A shear thickness vibration's k² is up to 13.1%, with the normal along (x, y, z) = (−0.13, 0.77, 0.63). Its motion is along (x, y, z) = (−0.14, −0.64, 0.76), with an e of 0.20 C/m² in size and a stiffness at zero field of 3.9 GPa. The static permittivity along that normal is 7.6.", "In a film that its substrate holds in the plane, the transverse coefficient e₃₁,f, which is the charge on its faces for a stretch in the plane, is up to 0.65 C/m² in size, with the film's normal along (x, y, z) = (−0.27, 0.91, 0.31). With that normal, e₃₁,f is +0.65 C/m² for a stretch along (x, y, z) = (0.60, −0.10, 0.79), against +0.32 for one across that. Of the +0.65, −0.29 comes from the electrons with the atoms held, and +0.94 from the atoms' shifts, to which the vibration at 95 cm⁻¹ (61% Ba, 23% O and 15% Te, by kinetic energy) gives +0.53. The harvesting figure e₃₁,f²/ε is up to 6.3 GPa, with the normal along b, where the film's relative permittivity is 7.5.", "The strain coefficients d are too unsure to count one by one, since together they would change by more than a quarter with C₁₁, C₂₂, … C₆₆ each 1 GPa stiffer and the vibrations stiffer by their likely error. Most of that change comes from the vibrations, the lowest of which is at 91 cm⁻¹. So stiffened, the largest longitudinal d would be 26.2 pC/N and the largest shear coefficient would be 42.1 pC/N. A plate's largest voltage coefficient g is less sensitive, and is 400 mV m/N in size, with the field along b. The hydrostatic coefficient, which is the polarisation that an equal pressure on all sides gives, is less sensitive, and is 11.1 pC/N in size. The least principal strain coefficient for a field along the polar axis is too unsure to count as a result, since a small error in the forces would change it by more than a quarter.", "Those oversensitive figures came out as follows: the largest longitudinal d 36.2 pC/N, the largest shear coefficient 58.9 pC/N and the least principal strain coefficient −36.2 pC/N.", "The remaining notes are on the crystal's structure and ground state.", "Another structure of this formula, one from OQMD in space group C2/c, lies 63 meV per atom below the crystal."]}, "run_times": {"this_property": ["r²SCAN DFPT Γ-point phonons, permittivity and Born charges with their ground state (8 atoms, 60 k-points, further k-points of its own for the field's response): 22 s on 16 vCPUs (Intel Xeon).", "r²SCAN single point with Berry-phase polarisation, 9 runs (8 atoms, 5×5×5 k-mesh): 19 to 33 s each on 4 vCPUs (Intel Xeon), summing to 3.8 min.", "Together these used 21 vCPU-minutes."]}}